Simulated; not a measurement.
{"material": "amorphous La₂O₃", "defect": "Cr in place of La", "method": "These results are calculated by density functional theory, in the hybrid HSE06 unless a key names another functional. The film is modelled by 6 periodic cells, with no surface, which were chosen from 9 for a low energy and a wide gap. First the learned potential PET-MAD-S 1.6 quenched them from the melt at about 400 K/ps, with springs to keep hot anions from pairing. r²SCAN then aged each by keeping whichever of over 100 local disturbances lowered it, and r²SCAN+rVV10 relaxed it to zero stress. Plain r²SCAN then relaxed its atoms once more. Each site is a random La atom of a cell. The film only relaxes about the defect, and isn't melted or annealed with it, so an impurity that was there during growth may be bonded otherwise. Our plane-wave PAW DFT code relaxed each charge at fixed volume and spin, first in r²SCAN (500 eV) from distorted starts and from the neighbouring charges' structures, and then in HSE06 (450 eV) from the best of those, at Γ. Spin–orbit coupling and zero-point motion are left out. Charged cells have Kumagai and Oba's correction, and vertical levels that of Gake et al., both in our own code, with the film's dielectric constants from perturbation theory in r²SCAN, at Γ in one to three of its cells.", "known_error": "In our tests, mostly on vacancies, H and main-group guests in oxides and nitrides, a site's thermodynamic level in HSE06 moved by 0.05 eV in VASP at the same structures (root mean square), by 0.2 in a cell four times as large, and by 0.2 with 60% more starts, which moved a mean of six sites by 0.1. Most hardly moved, and a few by 1 eV or more. Those starts moved HSE06's vertical levels by 0.4 eV, and formation energies in both HSE06 and r²SCAN by 0.2, apart from two sites in Si₃N₄. Where we compared them, HSE06's gaps of such cells lay from about 1.5 eV under measured ones (SiO₂ and AlN) to about 1 over (Nb₂O₅), so whether a level near an edge is in a real film's gap isn't settled.", "check_against_measurements": "In HSE06, eleven vertical levels in amorphous oxides were 0.9 eV from measured absorption, photoemission and detrapping energies (root mean square), which misses our bar of 0.6, though an absorption also has the attraction that these leave out. The error in a change was 1.2 eV, against 2.1 for predicting none. HSE06's thermodynamic levels in two silicate glasses failed against redox potentials in melts: under 80% of pairs were in order, and changes were worse than predicting none. A melt compensates each charge and these cells don't, and the errors follow the defect's charge, by about 1 eV for each unit.", "definitions": "A level is the Fermi level at which two relaxed charges are equal in energy, whatever barrier lies between them. A vertical level keeps the atoms of its first charge, and has no attraction between electron and hole. Each method's edges are its own highest filled and lowest empty levels of the same cell with nothing added. They can be tail states, and they and the film's own traps can lie on the miscoordinated atoms that a fast quench leaves. U is the level at which a charge gains an electron less that at which it loses one. It is given only at sites where every carrier is on or beside the defect, and the spin on the Cr changes in both steps with no bond between anions made or broken, so its mean needn't be the difference of the mean levels. A carrier counts as spread if under about half of it lies in a sphere of 15 atoms' volume. So small a cell can't hold a shallow, hydrogen-like state. A state with no unpaired electron is spin-restricted. Each method has its own state of each charge, which is the lowest that it found, except that one with a spread carrier has to be 0.7 eV lower to count, and one with a carrier trapped elsewhere 0.5 eV. Charges that weren't tried can be lower, as the film itself can trap further carriers. A bond is any contact within 0.45 Å of the covalent radii's sum that no third atom bridges at over 80°. Formation energies have the Fermi level at the method's own valence edge, and exchange atoms with bcc Cr and double hcp La. They leave out what the glass itself gained, where undoing the defect shows a gain. If the Cr held all the change, its formal valence would be the charge plus 3. An atom's spin or share is that in its Voronoi cell.", "charges_tried": ["+3", "+2", "+1", "0", "−1"], "site": "5 of 6", "place_angstrom": [11.04, 4.44, 4.1], "bonds_of_the_La_that_was_there_in_r2scan": "O at 2.30, O at 2.38, O at 2.39, O at 2.49, O at 2.59, O at 2.60 Å", "the_host_cells_atoms_by_number_of_bonds_in_r2scan": {"La": {"5": 8, "6": 17, "7": 15, "8": 2}, "O": {"3": 3, "4": 47, "5": 12, "6": 1}}, "structure_before_relaxing_made_from_the_r2scan_host": {"lattice_angstrom": [[12.421, 0.421, 0.186], [0.425, 12.312, 0.241], [0.185, 0.238, 12.143]], "positions_angstrom": {"La1": [4.16, 7.69, 5.84], "La2": [9.65, 11.9, 9.86], "La3": [10.95, 7.91, 4.19], "La4": [7.41, 8.99, 4.88], "La5": [1.46, 9.87, 4.12], "La6": [0.98, 8.54, 7.6], "La7": [1.62, 6.64, 2.17], "La8": [3.49, 9.17, 10.96], "La9": [10.35, 8.55, 9.67], "La10": [2.48, 11.75, 0.96], "La11": [3.89, 10.97, 7.68], "La12": [0.43, 1.17, 6.45], "La13": [2.88, 1.97, 9.9], "La14": [11.09, 0.85, 3.43], "La15": [5.96, 11.67, 10.76], "La16": [8.38, 11.49, 2.75], "La17": [4.83, 6.02, 12.04], "La18": [8.47, 5.75, 6.68], "La19": [6.52, 2.39, 9.13], "La20": [6.88, 8.6, 8.55], "La21": [10.77, 6.17, 0.32], "La22": [4.8, 8.68, 2.32], "La23": [4.47, 5.54, 8.35], "La24": [4.81, 12.5, 3.65], "La25": [1.34, 4.95, 6.2], "La26": [11.62, 10.38, 1.04], "La27": [1.58, 5.58, 10.2], "La28": [1.01, 11.6, 9.94], "La29": [7.2, 2.44, 3.92], "La30": [7.65, 8.65, 12.23], "La31": [7.83, 6.08, 2.73], "La32": [10.48, 10.85, 6.29], "La33": [9.29, 2.31, 6.63], "La34": [1.57, 3.12, 1.08], "La35": [8.09, 5.39, 10.48], "La36": [11.13, 4.41, 8.86], "La37": [4.08, 2.4, 6.28], "La38": [5.24, 2.47, 0.69], "La39": [7.07, 12.0, 6.69], "La40": [11.02, 2.14, 12.18], "La41": [4.62, 4.96, 3.65], "O42": [3.0, 7.71, 3.79], "O43": [6.21, 4.19, 10.94], "O44": [0.93, 1.55, 11.61], "O45": [8.65, 6.51, 12.48], "O46": [6.22, 6.57, 7.38], "O47": [10.91, 5.13, 6.61], "O48": [0.17, 11.58, 5.33], "O49": [8.94, 6.93, 8.77], "O50": [10.26, 6.12, 2.58], "O51": [5.58, 9.43, 6.55], "O52": [8.47, 3.92, 8.38], "O53": [4.4, 3.28, 8.46], "O54": [2.92, 3.92, 11.28], "O55": [3.86, 4.99, 5.91], "O56": [12.84, 6.0, 4.26], "O57": [6.54, 7.21, 10.6], "O58": [2.16, 9.82, 9.03], "O59": [6.74, 2.1, 6.32], "O60": [6.37, 0.97, 2.03], "O61": [1.81, 2.81, 5.64], "O62": [5.86, 7.16, 4.21], "O63": [1.36, 10.24, 11.85], "O64": [5.23, 9.75, 0.22], "O65": [5.13, 9.86, 9.39], "O66": [8.86, 0.67, 4.42], "O67": [4.46, 12.48, 5.9], "O68": [12.52, 8.84, 2.68], "O69": [11.47, 10.37, 8.65], "O70": [3.43, 11.86, 10.85], "O71": [0.65, 5.27, 0.39], "O72": [5.96, 6.87, 1.39], "O73": [3.56, 6.82, 10.21], "O74": [2.58, 9.47, 6.21], "O75": [9.76, 10.01, 4.17], "O76": [1.96, 0.55, 8.1], "O77": [4.83, 2.62, 4.08], "O78": [1.05, 4.01, 8.54], "O79": [11.15, 2.11, 8.19], "O80": [6.52, 4.14, 2.39], "O81": [6.75, 11.35, 4.43], "O82": [8.04, 13.15, 10.68], "O83": [10.39, 4.28, 11.19], "O84": [0.61, 11.32, 2.32], "O85": [4.95, 1.61, 10.93], "O86": [12.11, 9.07, 5.85], "O87": [11.63, 2.87, 2.13], "O88": [8.2, 9.97, 10.22], "O89": [8.64, 4.17, 4.69], "O90": [7.45, 9.22, 2.36], "O91": [10.29, 12.47, 1.75], "O92": [10.29, 8.6, -0.15], "O93": [3.28, 4.7, 1.86], "O94": [2.38, 6.64, 7.57], "O95": [11.16, 2.42, 5.19], "O96": [3.21, 1.4, 1.52], "O97": [11.44, 12.35, 11.29], "O98": [5.79, 12.6, 8.54], "O99": [9.22, 12.53, 7.67], "O100": [3.27, 7.61, 0.82], "O101": [3.46, 10.71, 2.91], "O102": [8.82, 7.14, 4.86], "O103": [11.84, 6.82, 9.96], "O104": [8.43, 9.8, 6.94], "Cr105": [11.04, 4.44, 4.1]}}, "gap_in_hse06_ev": 4.7, "gap_in_r2scan_ev": 3.69, "levels": [{"charges": "+3/+2", "above_valence_edge_in_hse06_ev": 0.8, "below_conduction_edge_in_hse06_ev": 3.9, "above_valence_edge_in_r2scan_ev": 0.56}, {"charges": "+2/+1", "above_valence_edge_in_hse06_ev": 1.41, "below_conduction_edge_in_hse06_ev": 3.29, "above_valence_edge_in_r2scan_ev": 1.11}, {"charges": "+1/0", "above_valence_edge_in_hse06_ev": 2.42, "below_conduction_edge_in_hse06_ev": 2.27, "above_valence_edge_in_r2scan_ev": 2.0}, {"charges": "0/−1", "above_valence_edge_in_hse06_ev": 3.39, "below_conduction_edge_in_hse06_ev": 1.3, "above_valence_edge_in_r2scan_ev": 2.86}], "vertical_levels": [{"from_charge": "+3", "to_charge": "+2", "above_valence_edge_in_hse06_ev": 1.93, "below_conduction_edge_in_hse06_ev": 2.77}, {"from_charge": "+2", "to_charge": "+3", "above_valence_edge_in_hse06_ev": -0.2, "below_conduction_edge_in_hse06_ev": 4.9, "notes_on_hse06": ["Here it lies within the valence band."]}, {"from_charge": "+2", "to_charge": "+1", "above_valence_edge_in_hse06_ev": 2.6, "below_conduction_edge_in_hse06_ev": 2.09}, {"from_charge": "+1", "to_charge": "+2", "above_valence_edge_in_hse06_ev": 0.19, "below_conduction_edge_in_hse06_ev": 4.51}, {"from_charge": "+1", "to_charge": "0", "above_valence_edge_in_hse06_ev": 4.25, "below_conduction_edge_in_hse06_ev": 0.45}, {"from_charge": "0", "to_charge": "+1", "above_valence_edge_in_hse06_ev": 0.71, "below_conduction_edge_in_hse06_ev": 3.99}, {"from_charge": "0", "to_charge": "−1", "above_valence_edge_in_hse06_ev": 4.71, "below_conduction_edge_in_hse06_ev": -0.01, "notes_on_hse06": ["Here it lies within the conduction band."]}, {"from_charge": "−1", "to_charge": "0", "above_valence_edge_in_hse06_ev": 1.58, "below_conduction_edge_in_hse06_ev": 3.11}], "u_by_charge_in_hse06_ev": {"+2": 0.61, "+1": 1.02, "0": 0.97}, "gained_by_the_glass_itself_in_hse06_ev": 0.07, "gained_by_the_glass_itself_in_r2scan_ev": 0.01, "states_in_hse06": [{"charge": "+3", "unpaired_electrons": 0, "lowest_of_the_charges_tried_at_fermi_levels": "below 0.80 eV", "formation_energy_in_r2scan_ev": 0.11, "correction_included_in_hse06_ev": 0.18, "bonds_of_the_added_Cr": "O at 1.61, O at 1.62, O at 1.64, O at 1.65 Å", "other_minima": [{"uncorrected_energy_over_this_in_hse06_ev": 0.0, "unpaired_electrons": 2, "carriers": "some trapped elsewhere in the film"}], "unpaired_electrons_tried_in_either_method": [0, 2], "starts": {"HSE06": 2, "r²SCAN": 23}, "largest_force_ev_per_angstrom": 0.026, "relaxed_positions_of_atoms_that_moved_over_0.15_angstrom": {"La1": [4.27, 7.67, 5.97], "La2": [9.44, 11.88, 9.69], "La3": [10.86, 8.13, 4.18], "La4": [7.39, 9.1, 5.05], "La5": [1.3, 10.13, 4.11], "La6": [1.01, 8.41, 7.49], "La7": [1.79, 6.68, 2.1], "La8": [3.34, 9.02, 10.98], "La9": [10.62, 8.51, 9.73], "La11": [3.81, 10.84, 7.74], "La12": [0.43, 1.39, 6.32], "La13": [2.73, 1.89, 9.82], "La14": [10.96, 1.11, 3.06], "La15": [5.84, 11.55, 11.12], "La16": [8.21, 11.66, 2.48], "La17": [5.31, 6.23, 12.33], "La18": [8.12, 5.88, 6.71], "La19": [6.66, 2.36, 9.45], "La20": [6.91, 8.75, 8.73], "La21": [10.84, 5.2, 0.74], "La22": [5.11, 9.21, 2.19], "La23": [4.68, 5.4, 8.62], "La25": [1.82, 5.03, 6.24], "La27": [1.7, 5.58, 10.3], "La28": [0.96, 11.46, 9.85], "La29": [7.05, 2.55, 3.84], "La30": [8.26, 8.57, 12.24], "La31": [7.75, 6.0, 2.97], "La33": [9.06, 2.53, 6.52], "La35": [8.27, 5.32, 10.48], "La36": [11.32, 4.87, 8.69], "La37": [4.24, 2.41, 6.35], "La38": [4.96, 2.58, 0.77], "La39": [7.09, 12.0, 6.85], "La40": [10.76, 1.88, 11.66], "La41": [4.43, 4.94, 3.77], "O42": [2.63, 6.49, 4.34], "O44": [0.72, 1.1, 11.14], "O45": [8.89, 6.15, 12.79], "O46": [6.18, 6.76, 7.54], "O47": [11.61, 5.66, 5.67], "O48": [-0.04, 11.94, 5.13], "O49": [9.4, 6.65, 8.74], "O50": [10.51, 5.58, 3.25], "O51": [5.64, 9.53, 6.76], "O52": [8.14, 4.04, 8.21], "O53": [4.51, 3.08, 8.58], "O54": [2.65, 3.64, 11.31], "O55": [4.16, 4.83, 6.19], "O56": [13.0, 4.84, 3.61], "O57": [6.94, 7.23, 10.74], "O58": [2.15, 9.62, 9.0], "O59": [6.7, 1.94, 6.25], "O60": [6.17, 1.07, 2.11], "O61": [1.99, 2.86, 5.67], "O64": [4.2, 10.2, 0.4], "O65": [5.12, 9.79, 9.64], "O66": [8.81, 0.97, 4.08], "O67": [4.78, 12.4, 6.15], "O69": [11.49, 10.32, 8.47], "O70": [3.45, 11.93, 10.51], "O72": [6.46, 7.41, 1.55], "O73": [3.78, 6.6, 10.51], "O75": [9.5, 9.97, 3.98], "O76": [1.72, 0.45, 7.88], "O78": [1.21, 4.09, 8.53], "O79": [11.13, 2.94, 7.49], "O80": [6.28, 4.36, 2.29], "O81": [6.39, 10.8, 3.8], "O82": [9.12, 13.93, 10.67], "O83": [10.61, 4.43, 10.84], "O84": [0.5, 11.41, 2.26], "O85": [5.12, 1.52, 11.06], "O86": [12.08, 9.23, 5.71], "O87": [11.42, 2.99, 1.45], "O88": [8.53, 9.72, 10.16], "O89": [8.07, 4.36, 4.92], "O90": [7.07, 10.3, 0.91], "O91": [10.26, 12.44, 1.56], "O92": [10.46, 8.46, -0.07], "O94": [2.78, 6.69, 7.66], "O95": [11.1, 3.26, 4.61], "O96": [3.05, 1.35, 1.58], "O97": [11.3, 11.94, 11.08], "O98": [6.97, 12.31, 9.08], "O99": [9.47, 12.68, 7.48], "O100": [3.57, 7.59, 1.1], "O101": [3.31, 10.75, 3.06], "O103": [12.39, 7.11, 9.2], "O104": [8.46, 9.95, 6.93], "Cr105": [11.53, 4.79, 4.28]}}, {"charge": "+2", "unpaired_electrons": 1, "carriers": "on or beside the defect", "lowest_of_the_charges_tried_at_fermi_levels": "above 0.80 eV and below 1.41 eV", "formation_energy_in_r2scan_ev": 0.68, "correction_included_in_hse06_ev": -0.03, "bonds_of_the_added_Cr": "O at 1.67, O at 1.68, O at 1.72, O at 1.73 Å", "atoms_with_most_spin": [{"atom": "Cr105", "spin": 0.93}], "other_minima": [{"uncorrected_energy_over_this_in_hse06_ev": 0.29, "unpaired_electrons": 1}], "unpaired_electrons_tried_in_either_method": [1], "starts": {"HSE06": 2, "r²SCAN": 14}, "largest_force_ev_per_angstrom": 0.033, "relaxed_positions_of_atoms_that_moved_over_0.15_angstrom": {"La2": [9.44, 11.87, 9.68], "La4": [7.4, 9.08, 5.05], "La5": [1.29, 10.1, 4.11], "La6": [1.01, 8.38, 7.5], "La7": [1.78, 6.65, 2.12], "La8": [3.34, 9.0, 10.99], "La9": [10.62, 8.5, 9.75], "La11": [3.81, 10.84, 7.75], "La12": [0.41, 1.39, 6.31], "La13": [2.73, 1.87, 9.82], "La14": [10.96, 1.12, 3.08], "La15": [5.84, 11.53, 11.12], "La16": [8.23, 11.64, 2.49], "La17": [5.31, 6.21, 12.31], "La18": [8.14, 5.86, 6.71], "La19": [6.66, 2.36, 9.44], "La20": [6.91, 8.72, 8.73], "La21": [10.87, 5.18, 0.79], "La22": [5.11, 9.17, 2.19], "La23": [4.63, 5.4, 8.55], "La25": [1.77, 5.03, 6.13], "La27": [1.69, 5.54, 10.3], "La28": [0.95, 11.44, 9.84], "La29": [7.05, 2.52, 3.86], "La30": [8.26, 8.55, 12.24], "La31": [7.82, 5.96, 2.96], "La33": [9.11, 2.5, 6.5], "La34": [1.53, 3.11, 1.23], "La35": [8.3, 5.3, 10.49], "La36": [11.33, 4.85, 8.65], "La37": [4.23, 2.4, 6.34], "La38": [4.98, 2.56, 0.77], "La39": [7.09, 11.99, 6.84], "La40": [10.77, 1.86, 11.65], "La41": [4.49, 4.96, 3.75], "O42": [2.68, 6.52, 4.32], "O44": [0.71, 1.05, 11.11], "O45": [8.92, 6.14, 12.75], "O46": [6.18, 6.74, 7.52], "O47": [11.6, 5.62, 5.73], "O48": [-0.04, 11.9, 5.14], "O49": [9.39, 6.66, 8.76], "O50": [10.48, 5.61, 3.21], "O51": [5.64, 9.53, 6.77], "O52": [8.19, 4.02, 8.2], "O53": [4.51, 3.08, 8.57], "O54": [2.62, 3.6, 11.33], "O55": [4.17, 4.81, 6.15], "O56": [13.01, 4.89, 3.55], "O57": [6.94, 7.21, 10.74], "O58": [2.16, 9.61, 9.01], "O59": [6.71, 1.94, 6.25], "O60": [6.18, 1.04, 2.12], "O61": [1.99, 2.84, 5.66], "O64": [4.2, 10.19, 0.4], "O65": [5.12, 9.77, 9.65], "O66": [8.79, 0.91, 4.07], "O67": [4.79, 12.39, 6.14], "O68": [12.61, 8.8, 2.8], "O69": [11.48, 10.29, 8.47], "O70": [3.46, 11.92, 10.49], "O72": [6.47, 7.37, 1.54], "O73": [3.77, 6.58, 10.47], "O75": [9.51, 9.92, 4.0], "O76": [1.73, 0.43, 7.87], "O78": [1.21, 4.09, 8.5], "O79": [11.13, 2.82, 7.61], "O80": [6.33, 4.33, 2.29], "O81": [6.38, 10.77, 3.8], "O82": [9.11, 13.91, 10.68], "O83": [10.63, 4.42, 10.84], "O85": [5.12, 1.5, 11.05], "O86": [12.09, 9.19, 5.73], "O87": [11.43, 2.95, 1.45], "O88": [8.52, 9.72, 10.16], "O89": [8.05, 4.36, 4.91], "O90": [7.06, 10.27, 0.91], "O91": [10.27, 12.43, 1.56], "O92": [10.46, 8.48, -0.06], "O93": [3.38, 4.6, 1.74], "O94": [2.76, 6.68, 7.59], "O95": [11.11, 3.15, 4.68], "O96": [3.06, 1.33, 1.59], "O97": [11.3, 11.92, 11.08], "O98": [6.96, 12.31, 9.08], "O99": [9.47, 12.66, 7.46], "O100": [3.57, 7.56, 1.09], "O101": [3.31, 10.72, 3.07], "O103": [12.4, 7.12, 9.23], "Cr105": [11.52, 4.73, 4.27]}}, {"charge": "+1", "unpaired_electrons": 2, "carriers": "on or beside the defect", "lowest_of_the_charges_tried_at_fermi_levels": "above 1.41 eV and below 2.42 eV", "formation_energy_in_r2scan_ev": 1.78, "correction_included_in_hse06_ev": -0.07, "bonds_of_the_added_Cr": "O at 1.75, O at 1.77, O at 1.79, O at 1.81 Å", "atoms_with_most_spin": [{"atom": "Cr105", "spin": 1.83}], "other_minima": [{"uncorrected_energy_over_this_in_hse06_ev": 0.17, "unpaired_electrons": 2}], "unpaired_electrons_tried_in_either_method": [0, 2], "starts": {"HSE06": 2, "r²SCAN": 20}, "largest_force_ev_per_angstrom": 0.039, "relaxed_positions_of_atoms_that_moved_over_0.15_angstrom": {"La2": [9.42, 11.86, 9.65], "La4": [7.41, 9.07, 5.04], "La5": [1.27, 10.09, 4.1], "La6": [1.01, 8.35, 7.5], "La7": [1.77, 6.66, 2.11], "La8": [3.33, 9.0, 10.98], "La9": [10.64, 8.47, 9.76], "La10": [2.39, 11.7, 0.85], "La11": [3.79, 10.88, 7.78], "La12": [0.36, 1.38, 6.27], "La13": [2.65, 1.93, 9.82], "La14": [10.94, 1.12, 3.09], "La15": [5.82, 11.54, 11.11], "La16": [8.21, 11.63, 2.48], "La17": [5.34, 6.21, 12.25], "La18": [8.19, 5.85, 6.73], "La19": [6.63, 2.37, 9.44], "La20": [6.9, 8.72, 8.72], "La21": [10.87, 5.16, 0.81], "La22": [5.11, 9.15, 2.16], "La23": [4.56, 5.42, 8.42], "La25": [1.73, 5.08, 5.83], "La27": [1.72, 5.48, 10.4], "La28": [0.92, 11.42, 9.82], "La29": [7.04, 2.51, 3.85], "La30": [8.26, 8.54, 12.22], "La31": [7.89, 5.95, 2.94], "La33": [9.13, 2.5, 6.5], "La34": [1.54, 3.14, 1.4], "La35": [8.33, 5.26, 10.48], "La36": [11.41, 4.82, 8.66], "La38": [4.95, 2.57, 0.76], "La40": [10.76, 1.85, 11.64], "O42": [2.73, 6.59, 4.26], "O43": [6.28, 4.24, 11.06], "O44": [0.68, 1.01, 11.07], "O45": [8.93, 6.13, 12.72], "O46": [6.19, 6.76, 7.47], "O47": [11.58, 5.67, 5.8], "O48": [-0.07, 11.86, 5.13], "O49": [9.41, 6.65, 8.77], "O50": [10.44, 5.64, 3.16], "O51": [5.63, 9.57, 6.78], "O52": [8.17, 4.01, 8.2], "O53": [4.48, 3.11, 8.55], "O54": [2.67, 3.53, 11.48], "O55": [4.17, 4.81, 6.06], "O56": [13.08, 4.98, 3.62], "O57": [6.95, 7.2, 10.72], "O58": [2.16, 9.59, 9.0], "O59": [6.7, 1.94, 6.24], "O60": [6.16, 1.02, 2.11], "O61": [1.95, 2.85, 5.69], "O64": [4.18, 10.21, 0.39], "O65": [5.12, 9.75, 9.66], "O66": [8.74, 0.86, 4.05], "O67": [4.77, 12.41, 6.14], "O69": [11.47, 10.26, 8.47], "O70": [3.46, 11.93, 10.43], "O72": [6.48, 7.35, 1.51], "O73": [3.78, 6.57, 10.41], "O75": [9.51, 9.89, 4.0], "O76": [1.67, 0.39, 7.84], "O78": [1.22, 3.93, 8.78], "O79": [11.12, 2.77, 7.67], "O80": [6.39, 4.31, 2.29], "O81": [6.37, 10.75, 3.78], "O82": [9.09, 13.89, 10.65], "O83": [10.62, 4.39, 10.84], "O84": [0.5, 11.4, 2.25], "O85": [5.11, 1.5, 11.06], "O86": [12.1, 9.16, 5.73], "O87": [11.45, 2.93, 1.46], "O88": [8.53, 9.7, 10.14], "O89": [8.06, 4.36, 4.91], "O90": [7.05, 10.25, 0.89], "O91": [10.25, 12.42, 1.54], "O92": [10.46, 8.48, -0.05], "O93": [3.41, 4.62, 1.77], "O94": [2.71, 6.66, 7.44], "O95": [11.1, 3.04, 4.7], "O96": [3.03, 1.31, 1.65], "O97": [11.27, 11.9, 11.06], "O98": [6.95, 12.3, 9.06], "O99": [9.47, 12.64, 7.43], "O100": [3.57, 7.55, 1.03], "O101": [3.31, 10.69, 3.06], "O103": [12.44, 7.08, 9.28], "Cr105": [11.47, 4.7, 4.31]}}, {"charge": "0", "unpaired_electrons": 3, "carriers": "on or beside the defect", "lowest_of_the_charges_tried_at_fermi_levels": "above 2.42 eV and below 3.39 eV", "formation_energy_in_r2scan_ev": 3.78, "bonds_of_the_added_Cr": "O at 1.92, O at 1.94, O at 1.96, O at 2.08, O at 2.09 Å", "atoms_with_most_spin": [{"atom": "Cr105", "spin": 2.81}], "other_minima": [{"uncorrected_energy_over_this_in_hse06_ev": 0.27, "unpaired_electrons": 3}], "unpaired_electrons_tried_in_either_method": [1, 3], "starts": {"HSE06": 2, "r²SCAN": 16}, "largest_force_ev_per_angstrom": 0.014, "relaxed_positions_of_atoms_that_moved_over_0.15_angstrom": {"La2": [9.56, 11.68, 9.88], "La5": [1.32, 10.02, 4.15], "La9": [10.44, 8.43, 9.85], "La10": [2.63, 11.6, 0.95], "La14": [11.15, 1.18, 3.33], "La18": [8.34, 5.79, 6.77], "La21": [10.77, 5.17, 0.96], "La23": [4.38, 5.51, 8.24], "La30": [7.86, 8.66, 12.31], "La31": [7.75, 6.15, 2.89], "La34": [1.61, 2.97, 0.97], "La40": [11.04, 1.98, 11.92], "O42": [3.08, 7.22, 3.74], "O43": [6.32, 4.15, 11.13], "O44": [0.95, 1.39, 11.44], "O45": [8.98, 6.55, 12.56], "O47": [10.77, 5.16, 6.56], "O48": [0.04, 11.78, 5.27], "O49": [9.05, 6.83, 8.86], "O50": [10.13, 5.7, 3.09], "O54": [2.81, 3.81, 11.2], "O56": [12.44, 5.83, 4.4], "O64": [4.71, 10.0, 0.33], "O66": [9.02, 0.85, 4.3], "O69": [11.29, 10.16, 8.58], "O78": [1.02, 4.12, 8.43], "O79": [11.19, 2.33, 8.11], "O80": [6.56, 4.25, 2.56], "O81": [6.88, 11.5, 4.52], "O84": [0.68, 11.46, 2.34], "O87": [11.58, 2.99, 1.63], "O88": [7.91, 10.01, 10.27], "O89": [8.72, 4.17, 4.94], "O90": [7.31, 9.41, 2.3], "O92": [10.04, 9.17, -0.17], "O94": [2.46, 6.69, 7.34], "O95": [11.25, 2.9, 5.06], "O97": [11.43, 12.22, 11.15], "O101": [3.46, 10.6, 3.05], "O102": [8.76, 7.24, 4.97], "O103": [12.23, 7.21, 9.44], "Cr105": [10.71, 4.71, 4.68]}}, {"charge": "−1", "unpaired_electrons": 4, "carriers": "on or beside the defect", "lowest_of_the_charges_tried_at_fermi_levels": "above 3.39 eV", "formation_energy_in_r2scan_ev": 6.64, "correction_included_in_hse06_ev": 0.19, "bonds_of_the_added_Cr": "O at 1.94, O at 1.97, O at 1.98, O at 2.42 Å", "atoms_with_most_spin": [{"atom": "Cr105", "spin": 3.63}], "unpaired_electrons_tried_in_either_method": [0, 2, 4], "starts": {"HSE06": 1, "r²SCAN": 16}, "largest_force_ev_per_angstrom": 0.03, "relaxed_positions_of_atoms_that_moved_over_0.15_angstrom": {"La1": [4.31, 7.68, 6.02], "La2": [9.42, 11.94, 9.61], "La3": [11.27, 7.38, 4.55], "La4": [7.53, 9.05, 4.99], "La5": [1.25, 10.01, 4.14], "La6": [0.94, 8.18, 7.49], "La7": [1.83, 6.67, 2.17], "La8": [3.3, 8.99, 10.97], "La9": [10.53, 8.55, 9.67], "La10": [2.31, 11.72, 0.85], "La11": [3.7, 10.82, 7.73], "La12": [0.27, 1.38, 6.24], "La13": [2.51, 1.93, 9.8], "La14": [10.9, 1.03, 3.16], "La15": [5.75, 11.58, 11.08], "La16": [8.15, 11.66, 2.5], "La17": [5.4, 6.25, 12.36], "La18": [7.84, 5.87, 6.58], "La19": [6.61, 2.41, 9.43], "La20": [6.88, 8.76, 8.73], "La21": [10.8, 5.9, 0.47], "La22": [5.04, 9.28, 2.14], "La23": [4.48, 5.35, 8.58], "La24": [4.63, 12.5, 3.74], "La25": [1.72, 5.05, 5.76], "La27": [1.73, 5.47, 10.51], "La28": [0.83, 11.36, 9.81], "La29": [7.0, 2.52, 3.81], "La30": [8.16, 8.62, 12.25], "La31": [8.0, 5.95, 2.92], "La33": [9.16, 2.56, 6.45], "La34": [1.42, 3.2, 1.46], "La35": [8.26, 5.36, 10.36], "La36": [11.47, 5.01, 8.6], "La38": [4.81, 2.6, 0.78], "La40": [10.71, 1.9, 11.71], "La41": [4.67, 5.03, 3.78], "O42": [2.95, 6.67, 4.25], "O43": [6.16, 4.37, 10.9], "O44": [0.54, 1.03, 11.07], "O45": [8.71, 6.22, 12.59], "O46": [6.01, 6.77, 7.71], "O47": [12.16, 6.43, 6.66], "O48": [-0.04, 11.78, 5.12], "O49": [9.16, 6.87, 8.73], "O50": [10.37, 5.8, 2.75], "O51": [5.64, 9.55, 6.76], "O52": [8.04, 4.09, 8.12], "O53": [4.41, 3.0, 8.58], "O54": [2.64, 3.47, 11.55], "O55": [4.24, 4.79, 6.13], "O56": [12.94, 5.47, 3.81], "O57": [6.82, 7.38, 10.8], "O58": [2.09, 9.54, 9.01], "O59": [6.67, 1.95, 6.19], "O60": [6.05, 1.04, 2.13], "O62": [6.17, 6.9, 4.67], "O63": [1.3, 10.1, 11.84], "O64": [4.1, 10.26, 0.37], "O65": [5.04, 9.83, 9.61], "O66": [8.64, 0.9, 4.0], "O67": [4.74, 12.39, 6.16], "O68": [12.61, 8.71, 2.88], "O69": [11.42, 10.31, 8.48], "O70": [3.37, 12.0, 10.51], "O71": [0.73, 5.33, 0.52], "O72": [6.5, 7.47, 1.75], "O73": [3.75, 6.57, 10.53], "O75": [9.32, 10.14, 4.02], "O76": [1.57, 0.34, 7.86], "O78": [1.24, 3.96, 8.85], "O79": [11.1, 2.92, 7.67], "O80": [6.38, 4.34, 2.21], "O81": [6.3, 10.73, 3.8], "O82": [9.12, 13.99, 10.63], "O83": [10.53, 4.63, 10.82], "O84": [0.44, 11.29, 2.23], "O85": [5.17, 1.54, 11.1], "O86": [12.12, 9.22, 5.74], "O87": [11.53, 2.88, 1.73], "O88": [8.5, 9.8, 10.19], "O89": [8.12, 4.33, 4.83], "O90": [6.92, 10.33, 0.87], "O91": [10.2, 12.41, 1.52], "O92": [10.4, 8.29, -0.03], "O93": [3.42, 4.65, 1.83], "O94": [2.74, 6.64, 7.51], "O95": [11.05, 2.78, 4.79], "O96": [2.94, 1.33, 1.69], "O97": [11.2, 11.89, 11.1], "O98": [6.97, 12.35, 9.05], "O99": [9.5, 12.67, 7.37], "O100": [3.64, 7.61, 1.03], "O101": [3.26, 10.75, 3.05], "O102": [9.01, 7.19, 4.97], "O103": [12.35, 7.1, 9.7], "Cr105": [11.32, 4.33, 3.66]}}]}